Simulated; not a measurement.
{"formula": "MgCoSn3", "space_group": "C2/m", "property": "electric field gradients and quadrupole couplings", "method": {"name": "r²SCAN", "program": "dft", "known_error": "In our tests on 74 crystals, 83 quadrupole couplings of various elements lay typically 10% from the measured ones, and within 25% four times in five, though small ones can be far off."}, "notes": ["The gradients are for atoms at rest. Vzz is the tensor's principal value of largest size. A coupling is the size of eQVzz/h, for the isotope's tabulated quadrupole moment Q (Stone, IAEA, INDC(NDS)-0833, 2021). A site's number counts its element's sites in the structure's order.", "Spin–orbit coupling is left out, which can move the gradients at and beside Sn. In our tests it moved some heavy elements' by next to nothing, and Bi's in Bi₂Se₃ by over half.", "The remaining notes are on the crystal's structure and ground state.", "r²SCAN puts the magnetic metals Cr, Fe and Co too low in energy beside many of their compounds, so one that has been made can seem unstable, most of all where that element is among its competing phases. r²SCAN puts grey tin, the reference for Sn, about 0.1 eV per atom too far below white tin, the metal (against the real difference in Mehl et al., arXiv:2010.07168). So a metal's formation energy can be about 0.1 eV too high for each Sn atom, as our fit to measured intermetallics also finds, with a wide scatter. That changes its energy above the hull only where elemental Sn is a competing phase."], "caution": "Some of these results are doubtful; see the notes after them.", "structure": {"cell": {"a": 9.769, "b": 8.355, "c": 6.635, "beta": 126.62}, "sites": [["Mg", "4i", 0.056, 0, 0.252], ["Co", "4i", 0.2673, 0, 0.1215], ["Sn", "4i", 0.4162, 0, 0.6387], ["Sn", "8j", 0.2071, 0.2006, 0.7564]], "relaxed_in": "r²SCAN", "starting_structure": "a calculated one from the Alexandria database"}, "values": {"sites": {"Mg": {"Vzz_1e21_V_per_m2": 2.13, "asymmetry": 0.65, "isotope": "25Mg", "quadrupole_coupling_size_MHz": 10.3, "highest_NQR_line_MHz": 2.88}, "Co": {"Vzz_1e21_V_per_m2": 1.88, "asymmetry": 0.36, "Vzz_axis": "at 82° to its shortest bond (to Sn)", "isotope": "59Co", "quadrupole_coupling_size_MHz": 19.1, "highest_NQR_line_MHz": 4.04}, "Sn1": {"Vzz_1e21_V_per_m2": -19.6, "asymmetry": 0.4}, "Sn2": {"Vzz_1e21_V_per_m2": 14.3, "asymmetry": 0.67}}}, "ground_state": {"method": "r²SCAN", "program": "dft", "energy_above_hull_meV_per_atom": 162, "magnetic_order": "none"}, "notes_on_the_results": {"notes": ["By Löwdin's projections, Co's d orbitals hold 8.15 electrons, and dxy + dx²−y² − (dxz + dyz)/2 − dz² is +0.06, with z along the axis of Vzz. These counts move charge from anions to cations, so they compare only between sites with like neighbours, and to about 0.03 electron. A positive imbalance makes Vzz more positive, but uneven p orbitals, which aren't counted, often outweigh it.", "At Mg, Sn1 and Sn2, a coarser mesh of k-points may change the gradient by up to a quarter, or by 0.04 × 10²¹ V/m² where it is small."]}, "run_times": {"this_property": ["r²SCAN single point with electric field gradients, 2 runs (10 atoms): 41 s (900 k-points) and 97 s (1,872 k-points) on 16 vCPUs (Intel Xeon).", "r²SCAN single point (10 atoms, 448 k-points): 28 s on 16 vCPUs (Intel Xeon).", "Together these used 44 vCPU-minutes."]}}